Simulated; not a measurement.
{"formula": "Zr5Ge4", "space_group": "P4_12_12", "property": "phonon spectrum", "method": {"name": "harmonic phonons by finite displacements in r²SCAN", "program": "The DFT code for the forces and phonopy 4.13 for the interpolation, with our own scripts for the force constants and sums", "known_error": "In our tests on crystals that r²SCAN makes metals without moments, the entropy at 298 K was typically 2% from the measured one and at worst 13% too low (13 crystals), the highest optical frequency at Γ, without any longitudinal shift, typically 4% and at worst 14% (14), and the zone's boundary wasn't tested."}, "notes": ["The force constants are from frozen waves at 6 distinct wavevectors, on a superlattice that is at least 14 Å across.", "The electrons are smeared by 0.15 eV, which weakens any anomaly that comes from the Fermi surface.", "The sums over the modes are given whether or not the crystal survives to each temperature, and leave out anharmonicity, thermal expansion and the electrons' part.", "The k-points can move a metal's low modes far: in our tests a denser mesh raised one by half in one metal, and made a large imaginary one real in another.", "An instability that the Fermi surface causes between the calculated wavevectors could be missed, as could a weak one to a uniform strain.", "The Debye temperature is that of a Debye spectrum with the same mean frequency, and can lie far from the usual one, which rests on the sound waves.", "The dispersion's lines are in the reciprocal axes of the conventional cell, and run from Γ up to the wave that doubles the primitive cell. A point with * is interpolated, which is least sure for the lowest branches, and can make a real mode imaginary. Only the lowest and the highest modes are listed, and … stands for the rest."], "caution": "The crystal's structure or ground state is in some doubt; see the notes after the results.", "values": {"has_imaginary_modes": false, "highest_frequency_cm-1": 280, "optical_frequencies_at_gamma_cm-1": [67, 70, 74, 80, 93, 102, 102, 105, 107, 110, 110, 112, 112, 112, 116, 116, 116, 116, 116, 116, 123, 124, 125, 125, 125, 128, 129, 129, 130, 134, 134, 134, 141, 142, 142, 143, 143, 151, 151, 153, 153, 154, 157, 159, 163, 165, 165, 167, 167, 167, 168, 171, 172, 175, 175, 177, 178, 187, 191, 195, 196, 196, 196, 199, 199, 202, 202, 202, 202, 203, 204, 204, 204, 208, 211, 213, 213, 217, 217, 222, 222, 223, 223, 223, 231, 231, 233, 235, 239, 243, 243, 248, 248, 251, 258, 261, 261, 269, 269, 270, 270, 274, 277, 278, 278], "frequencies_at_zone_boundary_cm-1": {"Z": [38, 38, 39, 39, 72, 72, 94, 94, 97, 97, 98, 98, 102, 102, 111, 111, 114, 114, 116, 116, 119, 119, 119, 119, 123, 123, 123, 123, 127, 127, 133, 133, 138, 138, 140, 140, 141, 141, 143, 143, 146, 146, 149, 149, 158, 158, 163, 163, 166, 166, 168, 168, 173, 173, 173, 173, 175, 175, 184, 184, 188, 188, 190, 190, 195, 195, 197, 197, 198, 198, 201, 201, 204, 204, 208, 208, 209, 209, 211, 211, 217, 217, 222, 222, 224, 224, 229, 229, 234, 234, 235, 235, 243, 243, 244, 244, 255, 255, 263, 263, 269, 269, 270, 270, 274, 274, 278, 278], "X": [69, 69, 73, 73, 92, 92, 95, 95, 98, 98, 103, 103, 107, 107, 110, 110, 114, 114, 116, 116, 119, 119, 123, 123, 126, 126, 128, 128, 132, 132, 134, 134, 135, 135, 140, 140, 144, 144, 146, 146, 150, 150, 150, 150, 154, 154, 157, 157, 160, 160, 164, 164, 166, 166, 170, 170, 171, 171, 174, 174, 178, 178, 183, 183, 191, 191, 192, 192, 197, 197, 197, 197, 201, 201, 202, 202, 205, 205, 210, 210, 213, 213, 215, 215, 224, 224, 234, 234, 245, 245, 251, 251, 252, 252, 259, 259, 260, 260, 261, 261, 265, 265, 271, 271, 274, 274, 276, 276], "R": [74, 74, 77, 77, 83, 83, 87, 87, 103, 103, 105, 105, 110, 110, 111, 111, 114, 114, 116, 116, 120, 120, 122, 122, 125, 125, 127, 127, 131, 131, 136, 136, 138, 138, 139, 139, 144, 144, 144, 144, 146, 146, 151, 151, 155, 155, 156, 156, 163, 163, 164, 164, 167, 167, 168, 168, 172, 172, 173, 173, 179, 179, 184, 184, 190, 190, 191, 191, 198, 198, 198, 198, 200, 200, 203, 203, 204, 204, 206, 206, 211, 211, 218, 218, 228, 228, 233, 233, 244, 244, 250, 250, 253, 253, 257, 257, 259, 259, 261, 261, 265, 265, 274, 274, 274, 274, 274, 274], "A": [85, 85, 85, 85, 93, 93, 93, 93, 95, 95, 95, 95, 107, 107, 107, 107, 112, 112, 112, 112, 118, 118, 118, 118, 123, 123, 123, 123, 130, 130, 130, 130, 134, 134, 134, 134, 138, 138, 138, 138, 151, 151, 151, 151, 158, 158, 158, 158, 167, 167, 167, 167, 172, 172, 172, 172, 181, 181, 181, 181, 183, 183, 183, 183, 195, 195, 195, 195, 198, 198, 198, 198, 202, 202, 202, 202, 214, 214, 214, 214, 223, 223, 223, 223, 228, 228, 228, 228, 235, 235, 235, 235, 242, 242, 242, 242, 262, 262, 262, 262, 269, 269, 269, 269, 280, 280, 280, 280], "M": [86, 86, 89, 89, 92, 92, 95, 95, 96, 96, 100, 100, 107, 107, 108, 108, 108, 108, 111, 111, 113, 113, 117, 117, 118, 118, 122, 122, 128, 128, 133, 133, 134, 134, 137, 137, 140, 140, 144, 144, 145, 145, 150, 150, 153, 153, 160, 160, 165, 165, 169, 169, 172, 172, 177, 177, 180, 180, 182, 182, 183, 183, 186, 186, 194, 194, 195, 195, 196, 196, 201, 201, 203, 203, 205, 205, 211, 211, 214, 214, 224, 224, 224, 224, 225, 225, 227, 227, 235, 235, 236, 236, 239, 239, 251, 251, 255, 255, 263, 263, 271, 271, 271, 271, 279, 279, 280, 280]}, "dispersion_cm-1": {"(ζ, 0, 0)": {"ζ = 0": [0, 0, 0, 67, 70, 74, 80, 93, 102, 102, 105, 107, 110, 110, 112, 112, 112, 116, 116, 116, 116, "…", 270, 270, 274, 277, 278, 278], "ζ = 1/4*": [36, 40, 65, 79, 80, 85, 87, 92, 94, 99, 101, 107, 108, 110, 110, "…", 271, 272, 276, 277, 277], "ζ = 1/2": [69, 69, 73, 73, 92, 92, 95, 95, 98, 98, 103, 103, 107, 107, 110, 110, 114, 114, 116, 116, 119, 119, 123, 123, 126, 126, 128, 128, 132, 132, "…", 261, 261, 265, 265, 271, 271, 274, 274, 276, 276]}, "(ζ, ζ, 0)": {"ζ = 0": [0, 0, 0, 67, 70, 74, 80, 93, 102, 102, 105, 107, 110, 110, 112, 112, 112, 116, 116, 116, 116, "…", 270, 270, 274, 277, 278, 278], "ζ = 1/4*": [50, 55, 82, 84, 87, 90, 90, 95, 96, 97, 101, 103, 107, 108, 109, "…", 271, 271, 274, 278, 279], "ζ = 1/2": [86, 86, 89, 89, 92, 92, 95, 95, 96, 96, 100, 100, 107, 107, 108, 108, 108, 108, 111, 111, 113, 113, 117, 117, 118, 118, 122, 122, 128, 128, "…", 263, 263, 271, 271, 271, 271, 279, 279, 280, 280]}, "(0, 0, ζ)": {"ζ = 0": [0, 0, 0, 67, 70, 74, 80, 93, 102, 102, 105, 107, 110, 110, 112, 112, 112, 116, 116, 116, 116, "…", 270, 270, 274, 277, 278, 278], "ζ = 1/4*": [19, 20, 37, 54, 58, 85, 90, 95, 96, 99, 100, 105, 106, 107, 109, "…", 270, 274, 276, 278, 278], "ζ = 1/2": [38, 38, 39, 39, 72, 72, 94, 94, 97, 97, 98, 98, 102, 102, 111, 111, 114, 114, 116, 116, 119, 119, 119, 119, 123, 123, 123, 123, 127, 127, 133, 133, "…", 263, 263, 269, 269, 270, 270, 274, 274, 278, 278]}}, "density_of_states": {"bin_width_cm-1": 20, "percent_of_modes": [0, 0, 1, 2, 6, 12, 12, 10, 12, 11, 11, 6, 8, 9, 0]}, "mean_frequency_cm-1": 173, "mean_frequency_by_element_cm-1": {"Zr": 169, "Ge": 179}, "debye_temperature_of_the_mean_frequency_K": 333, "widest_gap_cm-1": 0, "zero_point_energy_meV_per_atom": 32.2, "vibrational_free_energy_meV_per_atom": {"50 K": 32, "100 K": 29, "200 K": 12, "298 K": -16, "600 K": -144, "1000 K": -374}, "vibrational_entropy_J_per_K_mol_atoms": {"50 K": 2.2, "100 K": 9.5, "200 K": 22.7, "298 K": 31.7, "600 K": 48.6, "1000 K": 61.2}, "isochoric_heat_capacity_J_per_K_mol_atoms": {"50 K": 5.9, "100 K": 15.3, "200 K": 21.7, "298 K": 23.4, "600 K": 24.6, "1000 K": 24.8}, "isochoric_specific_heat_at_298_K_J_per_g_K": 0.282, "mean_on_site_force_constant_N_per_m": {"Zr": 170, "Ge": 151}, "rms_displacement_along_one_axis_at_298_K_Å": {"Zr": 0.067, "Ge": 0.071}, "rms_displacement_along_one_axis_at_0_K_Å": {"Zr": 0.035, "Ge": 0.039}, "rms_displacement_by_axis_at_298_K_Å": {"Zr": {"c": 0.067, "perpendicular to c": 0.067}, "Ge": {"c": 0.072, "perpendicular to c": 0.071}}}, "structure": {"cell": {"a": 7.259, "c": 13.199}, "sites": [["Zr", "4a", 0.1714, 0.1714, 0], ["Zr", "8b", 0.0009, 0.3448, 0.2191], ["Zr", "8b", 0.0017, 0.8462, 0.1231], ["Ge", "8b", 0.0394, 0.3022, 0.8162], ["Ge", "8b", 0.1408, 0.799, 0.9218]], "relaxed_in": "r²SCAN", "starting_structure": "a calculated one from the Materials Project"}, "ground_state": {"method": "r²SCAN", "program": "dft", "energy_above_hull_meV_per_atom": 0, "magnetic_order": "none"}, "notes_on_the_results": {"notes": ["The zone's boundary is listed only where a wave doubles the cell. The softest mode there has 62% of its kinetic energy on Zr and 38% on Ge, and moves the atoms mostly perpendicular to c.", "The spectrum has no gap wider than 6 cm⁻¹.", "The remaining notes are on the crystal's structure and ground state.", "Learned potentials relaxed some other structures of this formula and put them higher, and DFT didn't calculate them, so one may still be lower."]}, "run_times": {"this_property": ["r²SCAN single point, 125 runs: from 31 s (36 atoms, 64 k-points) to 4.1 min (72 atoms, 32 k-points) on 16 vCPUs (AMD EPYC), summing to 4.7 h.", "phonopy, phonon spectrum and thermal properties from given force constants (36 atoms): 2 s on 4 vCPUs (AMD EPYC).", "phonopy, phonon density of states from given force constants (36 atoms): 2 s on 4 vCPUs (AMD EPYC).", "phonopy, phonon dispersion from given force constants (36 atoms): 2 s on 4 vCPUs (AMD EPYC).", "Together these used 75 vCPU-hours."]}}